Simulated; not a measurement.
{"formula": "TeSe", "space_group": "I4/mmm", "property": "optical response and colour of a metal", "method": {"name": "r²SCAN+rVV10", "program": "dft", "known_error": "In our tests on 21 metals, its reflectance near 633 nm missed the measured one by 4 percentage points in the median, but by 19 to 28 in copper, TiN and AuAl₂, and in an earlier test by 38 in VN."}, "notes": ["The spectrum is that of independent particles, without local fields or spin–orbit coupling. The free electrons' damping isn't calculated, but taken as 0.1 eV. The transitions between bands are smeared by 0.1 eV, and their lifetimes, which would smooth peaks and dips, are left out.", "A reflectance is a flat surface's at normal incidence, and the colour is that of its mirror reflection in daylight. They and ε are means over polarisations. The film is free-standing and has that mean ε, and the sunlight is AM1.5G. The sphere is far smaller than the wavelength, and a value for a range is a mean over photon energy.", "The lowest plasmon is taken as the first energy at which ε₁ rises through zero with an ε₂ under 2, or under 5 if that zero is sharp. The strongest peak of energy loss can lie far higher."], "caution": "The crystal's structure or ground state is in some doubt; see the notes after the results.", "structure": {"cell": {"a": 4.1, "c": 12.959}, "sites": [["Te", "4e", 0, 0, 0.1166], ["Se", "4e", 0, 0, 0.3687]], "relaxed_in": "r²SCAN+rVV10", "starting_structure": "a calculated one from the Alexandria database"}, "values": {"unscreened_plasma_energy_of_free_electrons_eV": 9.01, "least_unscreened_plasma_energy_over_polarisations_eV": 1.63, "polarisation_of_plasmon_and_onset": "across c", "lowest_plasmon_eV": 6.15, "interband_onset_eV": null, "reflectance_percent": {"450 nm": 90, "550 nm": 90, "633 nm": 90, "650 nm": 90}, "permittivity_at_633_nm": {"ε1": -37, "ε2": 17}, "interband_ε2": {"0.5 eV": 56, "0.75 eV": 31, "1 eV": 30, "1.25 eV": 43, "1.5 eV": 38, "2 eV": 14, "3 eV": 3.0, "5 eV": 0.82}, "plasmonic_quality_−ε1/ε2_at_633_nm": 2.2, "colour_CIELAB": {"L*": 96, "a*": 0, "b*": 0, "C*": 0}, "sunlight_absorbed_by_an_opaque_piece_percent": 12, "daylight_through_a_10_nm_film_percent": 18, "width_of_hyperbolic_range_eV": 0.78, "absorption_of_a_small_sphere_in_water_um2_per_um3": {"400 to 700 nm": 4.4, "700 to 1350 nm": 0.8}, "mean_interband_ε2_from_800_to_2500_nm": 37}, "ground_state": {"method": "r²SCAN+rVV10", "program": "dft", "energy_above_hull_meV_per_atom": 88, "magnetic_order": "none"}, "notes_on_the_results": {"notes": ["The free electrons' plasma energy is 9.01 eV (11.0 across c and 1.6 along c). The plasmon is given for light polarised across c, where the crystal conducts best. With the transitions between bands, the lowest plasmon lies at 6.15 eV, where that polarisation's ε₁ rises through zero and ε₂, with the free electrons' part, is 0.70. By axis, the lowest plasmons are: 6.15 eV across c and 5.42 eV (a zero at 0.18 eV is too damped) along c.", "Up to 8 eV, the mean ε₂ of the transitions between bands has local peaks of 57 at 0.4 eV, 44 at 1.2 eV and 1.3 at 5.8 eV. For light polarised across c, the ε₂ of the transitions between bands is already over 1 at 0.3 eV, the lowest energy that is looked at, so no onset is given. But it falls under 1 higher up. Counting only energies below 5 eV, it stays there longest from 3.88 eV, and that stretch ends at 5.27 eV. A clear window, in which it stays under 1 just above the plasmon, is looked for only where the plasmon lies under 5 eV.", "At 633 nm, by axis, ε is −37 + 6.3i across c and −38 + 37i along c. Depending on the polarisation, it reflects 95% across c and 81% along c, a contrast of 14 points.", "Between 0.5 and 5 eV, a small sphere of it in water absorbs with its most prominent peak at 4.70 eV, where its cross-section for each volume is 388 μm² per μm³ and ε is −3.6 + 0.98i for the polarisation that absorbs most. The sphere's plasmon needs ε₁ near −3.5 and a small ε₂.", "From 0.35 eV to 1.13 eV the crystal is hyperbolic: ε₁ is negative for one polarisation and positive for another, and in both larger in size than ε₂. The loss matters least at 0.85 eV, where ε is −173 + 53i across c and 66 + 20i along c. Its lower end is set by the positive ε₁, and just beyond it ε is 20 + 22i along c. Its upper end is set by the positive ε₁, and just beyond it ε is 73 + 73i along c.", "The remaining notes are on the crystal's structure and ground state.", "Another structure of this formula, one from the Materials Project in space group P1, whose strongest bonds, judged by their lengths, form chains, lies 86 meV per atom below the crystal."]}, "run_times": {"this_property": ["r²SCAN+rVV10 single point with independent-particle optics (4 atoms, 576 k-points, 66 bands, k·p interpolation between the k-points): 64 s on 4 vCPUs (AMD EPYC)."]}}